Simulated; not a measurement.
{"formula": "CaH4P2O8", "space_group": "P-1", "property": "band gap", "method": {"name": "HSE06, without phonons or spin–orbit coupling, but for the values that name the coupling", "program": "dft"}, "caution": "The crystal's structure or ground state is in some doubt; see the notes after the results.", "values": {"band_gap_eV": 7.02, "gap_type": "direct", "valence_top_at": "Γ", "conduction_bottom_at": "Γ", "least_direct_gap_eV": 7.02, "band_gap_with_spin_orbit_eV": 7.02}, "structure": {"cell": {"a": 5.539, "b": 8.034, "c": 8.008, "alpha": 102.4, "beta": 105.17, "gamma": 100.3}, "sites": [["Ca", "2i", 0.1976, 0.8483, 0.4728], ["H", "1a", 0, 0, 0], ["H", "1e", 0.5, 0.5, 0], ["H", "2i", 0.0979, 0.6847, 0.7991], ["H", "2i", 0.1406, 0.5342, 0.1856], ["H", "2i", 0.4564, 0.1625, 0.0477], ["P", "2i", 0.2261, 0.2057, 0.2842], ["P", "2i", 0.4298, 0.7418, 0.1597], ["O", "2i", 0.0718, 0.0809, 0.36], ["O", "2i", 0.0822, 0.3651, 0.2798], ["O", "2i", 0.1921, 0.1157, 0.0848], ["O", "2i", 0.151, 0.6515, 0.1627], ["O", "2i", 0.4128, 0.3945, 0.8518], ["O", "2i", 0.3758, 0.7966, 0.9789], ["O", "2i", 0.5051, 0.2833, 0.3886], ["O", "2i", 0.4712, 0.1013, 0.6792]], "relaxed_in": "r²SCAN", "starting_structure": "a calculated one from the Materials Project"}, "ground_state": {"method": "r²SCAN", "program": "dft", "energy_above_hull_meV_per_atom": 63, "band_gap_eV": 5.9, "magnetic_order": "none"}, "notes_on_the_results": {"notes": ["Spin–orbit coupling doesn't change the gap in r²SCAN on this structure, and so is taken not to change HSE06's.", "The remaining notes are on the crystal's structure and ground state.", "The crystal's relaxation moved far from the starting structure.", "The crystal lies 63 meV per atom above another structure of this formula, one from the Materials Project in space group P-1 too but with its atoms arranged differently."], "on_the_method": {"known_error": "In our tests on 19 crystals other than halides to which it gave over 6 eV, HSE06 missed the measured gap, mostly an edge of absorption, by 0.65 eV on average, and was usually too narrow."}}, "run_times": {"this_property": ["HSE06 single point with band energies (30 atoms, 24 k-points, bands at 4 k-points): 26 s on 16 vCPUs (AMD EPYC).", "r²SCAN+SOC single point with band energies (30 atoms, 36 k-points, with a search for the band edges over many further k-points): 22 s on 16 vCPUs (AMD EPYC).", "Together these used 13 vCPU-minutes.", "Of these, the runs added for a study of the band edges with spin–orbit coupling (methods run: r²SCAN+SOC) used 5.9 vCPU-minutes.", "A calculation may also rest on runs that weren't added for it."]}}